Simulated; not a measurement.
{"formula": "CoPdO2", "space_group": "R-3m", "property": "the elastic constants, and the bulk, shear and Young's moduli", "method": {"name": "small strains, starting from the crystal as relaxed in r²SCAN+D4", "program": "our DFT code", "run_in": "r²SCAN+D4", "as_run": ["Our DFT code strained the relaxed crystal, in r²SCAN+D4."], "in_general": "The cell is strained slightly along each independent direction, its atoms are relaxed, and the elastic constants are read from the stresses, in the ground state's own method and magnetic order. The moduli are Hill's means for a dense polycrystal at 0 K. They say how a perfect crystal gives at first, and nothing of when it yields or breaks. Our DFT code, VASP or ABINIT gives the forces and stresses, and our own scripts fit the constants to them. Outside our DFT code they also relax the atoms, and they correct VASP's stress for its cutoff."}, "notes": ["Our DFT code strained the relaxed crystal, in r²SCAN+D4."], "values": {"bulk_modulus_in_GPa": 234, "shear_modulus_in_GPa": 97, "Young's_modulus_in_GPa": 256}, "structure": {"cell": {"a": 2.817, "c": 17.722}, "sites": [["Co", "3a", 0, 0, 0], ["Pd", "3b", 0, 0, 0.5], ["O", "6c", 0, 0, 0.3875]], "relaxed_in": "r²SCAN+D4", "starting_structure": "a calculated one from the Materials Project"}, "notes_on_the_results": {"notes": ["Elastic constants in GPa (atoms relaxed under strains of about 2%, x along a and y in the plane of a and b): C₁₁ = 357, C₁₂ = 134, C₁₃ = 143, C₃₃ = 610, C₄₄ = 60.1, C₁₄ = −4.9.", "A polycrystal, by Hill's mean: bulk modulus 234 GPa, shear modulus 97.2 GPa, Young's modulus 256 GPa, Poisson's ratio 0.32.", "A scan of these strained cells with the program dftd4 found no sharp step in D4."]}, "run_times": {"this_calculation": ["Our DFT code, r²SCAN+D4 relaxation in a fixed cell for the elastic constants, 5 runs (4 atoms, 26×26×26 k-mesh): from 64 s (3 steps) to 1.7 min (5 steps) on 16 vCPUs, summing to 6.7 min.", "dftd4, D4 dispersion coefficients under strain (4 atoms): 1 s on 4 vCPUs (AMD EPYC).", "Together these used 1.8 vCPU-hours."]}}